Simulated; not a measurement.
{"formula": "BaCa2Si3O9", "space_group": "P-1", "property": "phonon spectrum", "method": {"name": "harmonic phonons by finite displacements in r²SCAN", "program": "The DFT code for the forces and phonopy 4.13 for the interpolation, with our own scripts for the force constants and sums", "known_error": "In our tests of r²SCAN on insulators without moments, the highest optical frequency at Γ, without any longitudinal shift, was typically 1.3% from the measured one (91 crystals) and the entropy at 298 K 1.2% (62), with nine in ten within about 6 and 4%, but one soft polar mode was 30% too low."}, "notes": ["The force constants are from frozen waves at 8 distinct wavevectors, on a superlattice that is at least 13 Å across.", "The LO–TO splitting is from Born charges and ε∞ found by perturbation theory with r²SCAN.", "The optical frequencies at Γ are without the shift of the longitudinal modes.", "The sums over the modes are given whether or not the crystal survives to each temperature, and leave out anharmonicity and thermal expansion.", "An instability between the calculated wavevectors could be missed, as could a weak one to a uniform strain.", "The Debye temperature is that of a Debye spectrum with the same mean frequency, and can lie far from the usual one, which rests on the sound waves.", "The dispersion's lines are in the reciprocal axes of the conventional cell, and run from Γ up to the wave that doubles the primitive cell. A point with * is interpolated, which is least sure for the lowest branches, and can make a real mode imaginary. At ζ = 0 the longitudinal modes have their shift for that direction.", "Wavevectors q are in the reciprocal axes of the conventional cell.", "The remaining notes are on the crystal's structure and ground state.", "The gap in r²SCAN is typically 20 to 30% too narrow, by our tests."], "values": {"has_imaginary_modes": false, "highest_frequency_cm-1": 1115, "optical_frequencies_at_gamma_cm-1": [57, 66, 86, 88, 89, 103, 107, 114, 122, 131, 135, 140, 151, 153, 166, 169, 176, 182, 186, 189, 203, 204, 211, 216, 224, 239, 244, 253, 261, 264, 265, 275, 276, 290, 293, 297, 298, 310, 316, 335, 338, 343, 351, 366, 376, 381, 389, 397, 414, 438, 453, 458, 463, 464, 469, 484, 491, 492, 497, 502, 505, 567, 576, 649, 653, 687, 714, 720, 731, 831, 832, 901, 905, 918, 923, 933, 934, 940, 951, 973, 987, 1013, 1016, 1023, 1040, 1056, 1069], "highest_longitudinal_frequency_at_gamma_cm-1": 1113, "frequencies_at_zone_boundary_cm-1": {"q = (0, 0, 1/2)": [42, 53, 54, 60, 70, 81, 93, 96, 111, 115, 118, 122, 134, 134, 140, 146, 155, 156, 160, 174, 185, 188, 191, 205, 207, 215, 217, 229, 238, 243, 251, 264, 270, 270, 277, 277, 288, 288, 297, 305, 319, 319, 335, 337, 343, 362, 370, 374, 376, 383, 402, 417, 438, 455, 459, 465, 465, 474, 490, 492, 498, 498, 505, 513, 570, 574, 648, 654, 690, 724, 731, 735, 832, 832, 904, 906, 922, 926, 932, 935, 940, 970, 988, 990, 1014, 1015, 1043, 1047, 1067, 1071], "q = (1/2, 1/2, 1/2)": [51, 68, 71, 83, 88, 93, 108, 115, 120, 123, 135, 142, 150, 152, 154, 162, 166, 166, 171, 171, 183, 187, 197, 209, 219, 221, 226, 228, 228, 235, 251, 257, 266, 270, 270, 278, 283, 288, 292, 295, 307, 318, 336, 338, 348, 354, 366, 372, 375, 383, 391, 397, 442, 455, 460, 461, 468, 471, 476, 491, 495, 497, 502, 507, 575, 585, 654, 659, 691, 716, 720, 742, 831, 833, 902, 905, 920, 924, 928, 930, 935, 937, 987, 1000, 1008, 1010, 1036, 1054, 1060, 1115], "q = (0, 1/2, 1/2)": [58, 70, 72, 85, 88, 94, 106, 114, 118, 120, 123, 124, 136, 145, 145, 162, 165, 170, 174, 179, 181, 195, 205, 208, 209, 212, 223, 231, 232, 237, 247, 250, 251, 261, 273, 276, 288, 293, 296, 303, 310, 319, 333, 340, 342, 356, 363, 370, 378, 384, 394, 407, 441, 443, 459, 462, 469, 476, 490, 495, 496, 502, 509, 516, 570, 572, 652, 653, 705, 716, 725, 732, 832, 832, 897, 910, 917, 928, 928, 939, 947, 952, 987, 999, 1011, 1019, 1043, 1050, 1067, 1073], "q = (1/2, 0, 1/2)": [59, 60, 74, 84, 88, 99, 102, 110, 114, 126, 127, 129, 143, 147, 154, 156, 161, 170, 171, 178, 181, 184, 186, 198, 210, 212, 221, 224, 234, 240, 248, 257, 261, 270, 275, 279, 292, 294, 299, 302, 306, 326, 337, 338, 346, 352, 355, 365, 372, 380, 397, 402, 437, 449, 460, 466, 469, 480, 488, 494, 497, 504, 510, 515, 570, 573, 653, 654, 701, 712, 727, 728, 832, 832, 898, 910, 926, 927, 932, 934, 937, 937, 996, 1000, 1017, 1019, 1021, 1058, 1068, 1089], "q = (1/2, 0, 0)": [61, 63, 77, 80, 82, 94, 100, 108, 110, 123, 128, 134, 138, 153, 156, 160, 164, 169, 170, 176, 181, 189, 190, 201, 205, 216, 216, 229, 233, 246, 249, 254, 258, 259, 272, 278, 293, 298, 300, 301, 303, 325, 331, 339, 346, 359, 366, 369, 375, 383, 391, 394, 440, 446, 459, 461, 469, 474, 491, 495, 496, 500, 514, 515, 570, 572, 652, 655, 709, 719, 722, 727, 832, 832, 898, 913, 922, 923, 927, 932, 938, 945, 999, 1003, 1012, 1022, 1023, 1061, 1069, 1082], "q = (0, 1/2, 0)": [66, 67, 71, 72, 82, 88, 92, 96, 113, 120, 129, 138, 141, 151, 156, 160, 161, 174, 176, 179, 183, 185, 195, 198, 215, 217, 224, 227, 231, 235, 239, 255, 264, 265, 274, 277, 295, 296, 300, 300, 308, 324, 332, 334, 343, 354, 359, 367, 370, 387, 399, 406, 438, 449, 464, 466, 473, 474, 487, 495, 495, 501, 508, 515, 570, 571, 650, 654, 702, 716, 728, 728, 832, 832, 899, 913, 922, 925, 927, 938, 943, 946, 996, 999, 1012, 1019, 1036, 1042, 1069, 1080], "q = (1/2, 1/2, 0)": [67, 67, 74, 74, 99, 103, 105, 116, 119, 120, 127, 138, 143, 154, 155, 167, 168, 170, 175, 176, 180, 183, 192, 207, 214, 220, 222, 225, 236, 241, 244, 249, 260, 273, 279, 280, 284, 286, 294, 295, 304, 317, 336, 339, 350, 359, 362, 372, 374, 382, 393, 396, 438, 453, 459, 460, 469, 478, 480, 491, 494, 499, 502, 506, 576, 580, 653, 655, 692, 720, 723, 742, 831, 832, 905, 905, 918, 920, 930, 930, 933, 940, 990, 1000, 1007, 1011, 1034, 1059, 1075, 1100]}, "dispersion_cm-1": {"(ζ, 0, 0)": {"ζ = 0": [0, 0, 0, 57, 66, 87, 88, 89, 103, 112, 114, 122, 131, 136, 148, 151, 154, 166, 170, 178, 182, 186, 192, 204, 204, 216, 219, 239, 240, 244, 253, 261, 265, 266, 275, 277, 290, 293, 298, 303, 316, 318, 338, 340, 343, 352, 366, 376, 381, 393, 404, 414, 438, 456, 459, 463, 469, 469, 490, 492, 497, 502, 505, 513, 569, 576, 649, 655, 699, 720, 723, 731, 831, 832, 905, 913, 918, 923, 934, 937, 941, 954, 987, 993, 1013, 1021, 1032, 1040, 1069, 1091], "ζ = 1/4*": [39, 48, 60, 74, 82, 87, 98, 105, 110, 114, 118, 125, 131, 137, 147, 156, 159, 168, 172, 177, 182, 190, 196, 202, 205, 215, 219, 225, 238, 248, 252, 258, 260, 261, 271, 283, 292, 296, 299, 303, 306, 328, 333, 339, 342, 356, 363, 376, 381, 384, 398, 405, 439, 450, 459, 465, 469, 470, 490, 493, 499, 501, 508, 515, 569, 574, 651, 654, 703, 720, 722, 729, 831, 832, 901, 913, 921, 923, 931, 934, 939, 950, 993, 999, 1012, 1019, 1028, 1052, 1069, 1087], "ζ = 1/2": [61, 63, 77, 80, 82, 94, 100, 108, 110, 123, 128, 134, 138, 153, 156, 160, 164, 169, 170, 176, 181, 189, 190, 201, 205, 216, 216, 229, 233, 246, 249, 254, 258, 259, 272, 278, 293, 298, 300, 301, 303, 325, 331, 339, 346, 359, 366, 369, 375, 383, 391, 394, 440, 446, 459, 461, 469, 474, 491, 495, 496, 500, 514, 515, 570, 572, 652, 655, 709, 719, 722, 727, 832, 832, 898, 913, 922, 923, 927, 932, 938, 945, 999, 1003, 1012, 1022, 1023, 1061, 1069, 1082]}, "(0, ζ, 0)": {"ζ = 0": [0, 0, 0, 57, 69, 88, 89, 91, 103, 108, 114, 122, 131, 136, 151, 153, 160, 166, 176, 177, 182, 186, 198, 204, 208, 212, 216, 225, 239, 244, 253, 261, 265, 265, 275, 287, 290, 296, 298, 300, 316, 317, 338, 343, 350, 352, 366, 376, 383, 389, 398, 414, 438, 456, 462, 463, 469, 469, 491, 492, 497, 498, 505, 510, 568, 576, 649, 653, 704, 718, 720, 731, 832, 832, 905, 906, 923, 923, 934, 941, 945, 955, 987, 990, 1013, 1018, 1033, 1040, 1069, 1084], "ζ = 1/4*": [37, 44, 61, 68, 82, 88, 94, 97, 101, 110, 124, 133, 137, 139, 150, 154, 164, 172, 173, 176, 185, 187, 195, 200, 207, 212, 220, 230, 234, 241, 254, 255, 257, 269, 274, 284, 293, 296, 298, 299, 312, 321, 334, 340, 347, 351, 365, 369, 377, 387, 398, 410, 438, 451, 463, 467, 470, 473, 487, 494, 496, 501, 506, 511, 569, 574, 650, 654, 703, 717, 723, 731, 832, 832, 901, 911, 922, 923, 931, 939, 944, 951, 991, 994, 1014, 1021, 1029, 1043, 1068, 1082], "ζ = 1/2": [66, 67, 71, 72, 82, 88, 92, 96, 113, 120, 129, 138, 141, 151, 156, 160, 161, 174, 176, 179, 183, 185, 195, 198, 215, 217, 224, 227, 231, 235, 239, 255, 264, 265, 274, 277, 295, 296, 300, 300, 308, 324, 332, 334, 343, 354, 359, 367, 370, 387, 399, 406, 438, 449, 464, 466, 473, 474, 487, 495, 495, 501, 508, 515, 570, 571, 650, 654, 702, 716, 728, 728, 832, 832, 899, 913, 922, 925, 927, 938, 943, 946, 996, 999, 1012, 1019, 1036, 1042, 1069, 1080]}, "(0, 0, ζ)": {"ζ = 0": [0, 0, 0, 57, 72, 86, 88, 89, 103, 107, 114, 122, 131, 137, 141, 151, 154, 166, 170, 182, 186, 188, 190, 204, 208, 216, 216, 234, 239, 244, 258, 261, 265, 265, 275, 282, 290, 293, 298, 298, 316, 318, 336, 338, 343, 351, 366, 376, 381, 391, 406, 414, 438, 453, 463, 464, 469, 475, 485, 492, 497, 501, 505, 512, 568, 576, 649, 653, 687, 720, 731, 739, 832, 832, 903, 905, 923, 925, 933, 934, 941, 972, 987, 990, 1013, 1017, 1040, 1049, 1068, 1069], "ζ = 1/4*": [27, 30, 55, 63, 70, 79, 84, 91, 106, 113, 117, 119, 130, 137, 141, 149, 157, 164, 169, 175, 181, 190, 191, 204, 207, 214, 218, 231, 240, 243, 254, 264, 265, 268, 275, 281, 289, 290, 297, 302, 316, 320, 335, 338, 344, 353, 369, 376, 380, 386, 403, 416, 438, 454, 461, 465, 466, 475, 487, 493, 497, 500, 505, 513, 569, 575, 648, 654, 689, 722, 730, 738, 832, 832, 904, 906, 922, 925, 933, 935, 940, 971, 987, 990, 1013, 1017, 1041, 1048, 1067, 1070], "ζ = 1/2": [42, 53, 54, 60, 70, 81, 93, 96, 111, 115, 118, 122, 134, 134, 140, 146, 155, 156, 160, 174, 185, 188, 191, 205, 207, 215, 217, 229, 238, 243, 251, 264, 270, 270, 277, 277, 288, 288, 297, 305, 319, 319, 335, 337, 343, 362, 370, 374, 376, 383, 402, 417, 438, 455, 459, 465, 465, 474, 490, 492, 498, 498, 505, 513, 570, 574, 648, 654, 690, 724, 731, 735, 832, 832, 904, 906, 922, 926, 932, 935, 940, 970, 988, 990, 1014, 1015, 1043, 1047, 1067, 1071]}}, "density_of_states": {"bin_width_cm-1": 100, "percent_of_modes": [7, 19, 18, 13, 11, 5, 3, 4, 3, 10, 7, 0]}, "mean_frequency_cm-1": 444, "mean_frequency_by_element_cm-1": {"Ba": 100, "Ca": 211, "Si": 585, "O": 487}, "debye_temperature_of_the_mean_frequency_K": 852, "widest_gap_cm-1": 89, "branch_groups": [{"branches": 52, "range_cm-1": [0, 417], "kinetic_energy_percent": {"O": 54, "Ca": 23, "Si": 12, "Ba": 11}}, {"branches": 12, "range_cm-1": [436, 522], "kinetic_energy_percent": {"O": 75, "Si": 23}}, {"branches": 2, "range_cm-1": [567, 585], "kinetic_energy_percent": {"O": 68, "Si": 31}}, {"branches": 2, "range_cm-1": [648, 661], "kinetic_energy_percent": {"O": 81, "Si": 19}}, {"branches": 4, "range_cm-1": [687, 742], "kinetic_energy_percent": {"Si": 50, "O": 50}}, {"branches": 2, "range_cm-1": [831, 833], "kinetic_energy_percent": {"O": 80, "Si": 20}}, {"branches": 16, "range_cm-1": [897, 1115], "kinetic_energy_percent": {"O": 66, "Si": 34}}], "zero_point_energy_meV_per_atom": 82.6, "vibrational_free_energy_meV_per_atom": {"50 K": 82, "100 K": 81, "200 K": 73, "298 K": 57, "600 K": -22, "1000 K": -179}, "vibrational_entropy_J_per_K_mol_atoms": {"50 K": 1.2, "100 K": 4.5, "200 K": 11.7, "298 K": 17.8, "600 K": 31.7, "1000 K": 43.4}, "isochoric_heat_capacity_J_per_K_mol_atoms": {"50 K": 2.7, "100 K": 7.2, "200 K": 13.5, "298 K": 17.2, "600 K": 22.1, "1000 K": 23.8}, "isochoric_specific_heat_at_298_K_J_per_g_K": 0.578, "mean_on_site_force_constant_N_per_m": {"Ba": 104, "Ca": 124, "Si": 744, "O": 304}, "rms_displacement_along_one_axis_at_298_K_Å": {"Ba": 0.092, "Ca": 0.089, "Si": 0.073, "O": 0.092}, "rms_displacement_along_one_axis_at_0_K_Å": {"Ba": 0.038, "Ca": 0.049, "Si": 0.042, "O": 0.058}, "rms_displacement_by_axis_at_298_K_Å": {"Ba": {"a": 0.092, "b": 0.105, "c": 0.085}, "Ca": {"a": 0.086, "b": 0.094, "c": 0.085}, "Si": {"a": 0.072, "b": 0.075, "c": 0.071}, "O": {"a": 0.092, "b": 0.097, "c": 0.089}}}, "structure": {"cell": {"a": 6.693, "b": 6.759, "c": 9.622, "alpha": 88.28, "beta": 69.79, "gamma": 77.73}, "sites": [["Ba", "2i", 0.1691, 0.4515, 0.1514], ["Ca", "2i", 0.2261, 0.9379, 0.8277], ["Ca", "2i", 0.2749, 0.2208, 0.4891], ["Si", "2i", 0.2306, 0.7351, 0.4809], ["Si", "2i", 0.2917, 0.9413, 0.1951], ["Si", "2i", 0.3766, 0.4036, 0.7764], ["O", "2i", 0.0385, 0.6407, 0.5866], ["O", "2i", 0.138, 0.8618, 0.3548], ["O", "2i", 0.1534, 0.0087, 0.0892], ["O", "2i", 0.2275, 0.601, 0.8755], ["O", "2i", 0.2337, 0.2669, 0.7366], ["O", "2i", 0.337, 0.8729, 0.5557], ["O", "2i", 0.4001, 0.1134, 0.2328], ["O", "2i", 0.4252, 0.5454, 0.3722], ["O", "2i", 0.4826, 0.7298, 0.1242]], "relaxed_in": "r²SCAN", "starting_structure": "a measured one from the Crystallography Open Database"}, "ground_state": {"method": "r²SCAN", "program": "dft", "energy_above_hull_meV_per_atom": 0, "magnetic_order": "none"}, "notes_on_the_results": {"notes": ["The zone's boundary is listed only where a wave doubles the cell. The softest mode there has 49% of its kinetic energy on Ba, 23% on O, 14% on Ca and 14% on Si, and moves the atoms mostly along b. Ba moves furthest."]}, "run_times": {"this_property": ["r²SCAN single point, 415 runs: from 7 s (30 atoms, 32 k-points) to 53 s (60 atoms, 16 k-points) on 16 vCPUs (AMD EPYC), summing to 2.5 h.", "r²SCAN DFPT permittivity and Born charges with their ground state (30 atoms, 24 k-points, further k-points of its own for the field's response): 29 s on 16 vCPUs (AMD EPYC).", "phonopy, phonon spectrum and thermal properties from given force constants (30 atoms): 14 s on 4 vCPUs (AMD EPYC).", "phonopy, phonon density of states from given force constants (30 atoms): 6 s on 4 vCPUs (AMD EPYC).", "phonopy, phonon dispersion from given force constants (30 atoms): 2 s on 4 vCPUs (AMD EPYC).", "Together these used 41 vCPU-hours."]}}